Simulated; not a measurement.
{"step": "SiH4* + Br* → SiH3* + HBr*", "covered_by": "Br*, 8 in the cell, or 6.5 a nm²", "face": "tetragonal MoSi₂(112)", "about": "Part of a network of reactions for the thermal atomic layer deposition of MoSi2 on itself. The slab was cut from the crystal at rev-vdW-DF2's lattice (a = 3.215, c = 7.867 Å), and is 8.3 Å thick, with its lowest 57% of atoms held and Si outermost. In rev-vdW-DF2 it had the lowest surface energy of 19 endings of 9 low-index faces that aren't polar, each in its smallest cell, at chemical potentials midway between those of the film's equilibria with its two neighbouring solids. In rev-vdW-DF2's tests of this slab with Cl, CO and an adatom, a finer k-mesh than the energies' moved an energy of adsorption by up to 0.02 eV (1.8%), a wider cell (where the site was the same) by 0.03 eV (2.3%), and more held layers by 0.09 eV (7.4%), where the percentages are of those energies' mean size. Its outer atoms shift off their symmetric places, in patterns that lie within 0.02 eV a cell of one another. The film is taken to be this form of the crystal, though it may grow in another, or be amorphous.", "method": "Plane-wave PAW DFT in our DFT code. rev-vdW-DF2 made the structures and vibrations, from starts that learned potentials proposed, and r²SCAN+rVV10, optB88-vdW and RPBE are single points on those structures. optB88-vdW is close kin to rev-vdW-DF2, so their agreement shows little. RPBE has no dispersion, so it binds large fragments too weakly, to the slab and to each other. A star marks what is adsorbed. Energies are electronic, with no zero-point energy unless they say so. PET-MAD ran with D3 dispersion. The slab is Mo24Si60, with its lowest 48 atoms held, in a cell of 1.24 nm² by 27.5 Å, with a dipole correction. Its k-mesh is 2×2 shifted for structures and 3×3 for energies, which are extrapolated from a Gaussian smearing of 0.2 eV. Each energy had a search for lower electronic states. rev-vdW-DF2's also tested for a magnet, and the other methods have spin only where it found one. In a bond or a structure the slab's atoms are marked (s) and the layer's (l), and z is from the slab's highest atom under the layer alone. Atoms count as bonded within 1.22 times the sum of their covalent radii plus 0.1 Å, and hollows of different stacking aren't told apart. Wavenumbers are with the slab held still, so by the reduced mass the stretch of a bond to one of its atoms is too low, by up to about half where that atom is much the lighter. The layer is held still too, so the stretch of a heavy atom's bond to one of its light atoms can be several times too low. The layer's copies are spectators, and whatever the equation names is added to them. Every structure has that same count, which stay whole on the slab but are arranged anew, and its energy is taken against the layer alone, as its own search arranged it, which needn't be the lowest way. What is added can squeeze the spectators into the rest of a small cell, which can cost more than on a wide face at this coverage. Only a metal atom that is added, bare or in a complex, may bond to spectators, and not if one of its ligands is their like. Any other bond to one counts as another species, and so as another step. Whether such a layer would form, or last at a process's temperature, isn't tested here. Each reactant and product is at its lowest found, in a cell of its own with the whole layer. But SiH4* was sought by landing the free molecule, so a lower form may lie behind a barrier. A path may pass through such a form, and the values still count from the given one.", "the_layer_alone_in_rev-vdW-DF2": {"copies_by_their_bonds": {"Br to 1 Si": 6, "Br to 1 Mo and 1 Si": 2}, "it_rebuilds_the_face": "It moves atoms of the slab by up to about 0.9 Å."}, "search": "The learned potential PET-MAD began 18 scans and 40 guesses with the bonds half made, tried tops in 112 further arrangements of the spectators, and refined the lowest. DFT tried 3 of its lowest paths, and a lower one may exist. Moves between sites, of the spectators too, are taken to be faster than the step.", "known_errors": ["Against 15 barriers of small molecules on Ru, Rh, Ir and NiAl, derived from measurements (three are those of functionals that match molecular beams, one of them RPBE), the mean absolute error was 0.41 eV (46% of the mean size) in rev-vdW-DF2, 0.50 (55%) in r²SCAN+rVV10, 0.35 (39%) in optB88-vdW and 0.16 (18%) in RPBE. On average rev-vdW-DF2 put the 7 from the gas 0.56 eV (77%) too low, the 5 splittings on the surface 0.29 eV (31%) too low and the 3 recombinations 0.28 eV (22%) too high. In rev-vdW-DF2, 29 differences between them of over 0.2 eV (0.87 on average) were 58% off, and 86% had the right sign. So rev-vdW-DF2 missed our pass mark (0.2 eV and 25%, with differences under 50% off and 85% right in sign). RPBE met it. Trends between faces are barely tested. No measured case had a halogen, a precursor or a large ligand, or was on Mo or a silicide.", "That check is of clean faces. Among spectators only two values were checked, water's binding among O on Ru and CO's barrier to burning among O on Rh (with 0.44 of a layer, against the measured 0.5), and the mean absolute error was 0.18 eV (20% of the mean size) in rev-vdW-DF2, 0.33 (37%) in r²SCAN+rVV10, 0.18 (21%) in optB88-vdW and 0.27 (30%) in RPBE. These are too few for a pass.", "A lower arrangement may exist. A fragment that is no step's reactant has seldom had such a start.", "Of 161 random states and tops on covered faces, a search twice as long from another seed found one lower by over 0.1 eV for 29 (18%), by 1.12 eV at most, and only a higher one for 25. It found one for 1 of the 2 that had none.", "In 14 random cases with no spin in the narrower cells, VASP's r²SCAN+rVV10 gave the saddles' heights over their two ends within 0.008 eV of this program's on average (1.0% of their mean size), and 0.04 eV at worst."], "outcome": "The top is a saddle that was converged on DFT's forces, with a negative curvature along its mode. DFT relaxations from its two sides gave the structures before and after it. Those could stop at 0.05 eV/Å, so either may be a shelf and no true minimum.", "top_above_the_reactants_eV": {"covered": {"rev-vdW-DF2": 2.07, "r²SCAN+rVV10": 2.22, "optB88-vdW": 2.26, "RPBE": 2.51, "range": "0.44 eV, 19% of their mean size (0.19 eV without RPBE)"}, "clean": {"rev-vdW-DF2": 1.33, "r²SCAN+rVV10": 1.4, "optB88-vdW": 1.43, "RPBE": 1.53}}, "top_above_the_products_eV": {"covered": {"rev-vdW-DF2": 1.12, "r²SCAN+rVV10": 1.2, "optB88-vdW": 1.19, "RPBE": 1.68, "range": "0.56 eV, 43% of their mean size (0.08 eV without RPBE)"}, "clean": {"rev-vdW-DF2": 0.62, "r²SCAN+rVV10": 0.67, "optB88-vdW": 0.66, "RPBE": 0.82}}, "reaction_energy_eV": {"covered": {"rev-vdW-DF2": 0.95, "r²SCAN+rVV10": 1.02, "optB88-vdW": 1.07, "RPBE": 0.83, "range": "0.24 eV, 25% of their mean size (0.12 eV without RPBE)", "signs": "agree"}, "clean": {"rev-vdW-DF2": 0.71, "r²SCAN+rVV10": 0.73, "optB88-vdW": 0.76, "RPBE": 0.71}}, "rise_of_the_top_from_the_clean_face_eV": {"rev-vdW-DF2": 1.29, "r²SCAN+rVV10": 1.35, "optB88-vdW": 1.29, "RPBE": 2.2, "range": "0.91 eV, 59% of their mean size (0.06 eV without RPBE)", "signs": "agree"}, "rates": {"about": "By transition-state theory, at kT/h over the highest in free energy of the top and the two sides, with no tunnelling, diffusion or count of equivalent paths. Where two fragments meet, a constant is per site, and is to be multiplied by both coverages. The adsorbate's atoms vibrate harmonically on a rigid slab, with imaginary modes and those under 50 cm⁻¹ raised to that, which understates the entropy of what is loosely bound. They leave out the layer's own vibrations and the entropy of its arrangements.", "°C": [200, 300, 400], "forward": {"rev-vdW-DF2_zero_point_change_to_the_top_eV": -0.09, "rev-vdW-DF2_prefactor_over_the_top_at_300_°C_per_s": "1.3e+12", "log10_rate_constant_per_s": {"rev-vdW-DF2": [-9.0, -5.3, -2.7], "r²SCAN+rVV10": [-10.5, -6.5, -3.7], "optB88-vdW": [-11.0, -6.9, -4.1], "RPBE": [-13.7, -9.1, -5.9], "range": [4.7, 3.8, 3.2], "range_without_RPBE": [2.0, 1.6, 1.4]}}, "backward": {"rev-vdW-DF2_zero_point_change_to_the_top_eV": -0.05, "rev-vdW-DF2_prefactor_over_the_top_at_300_°C_per_s": "6.4e+11", "log10_rate_constant_per_s": {"rev-vdW-DF2": [0.4, 2.4, 3.8], "r²SCAN+rVV10": [-0.4, 1.7, 3.2], "optB88-vdW": [-0.3, 1.8, 3.3], "RPBE": [-5.6, -2.5, -0.4], "range": [6.0, 4.9, 4.2], "range_without_RPBE": [0.8, 0.7, 0.6]}}}, "in_rev-vdW-DF2": {"apart": {"SiH4*": "it lies clear of the slab", "Br*": "Br to 1 Mo and 1 Si", "HBr*": "it lies clear of the slab", "SiH3*": "Si to 1 Si"}, "along_the_path": {"before": {"eV_against_the_top_on_the_structures_mesh": -1.73, "parting_Si1–H5_Å": 1.49, "forming_H5–Br6_Å": 3.37, "bonded": "Br to 1 Si"}, "top": {"eV_against_the_top_on_the_structures_mesh": 0.0, "parting_Si1–H5_Å": 1.74, "forming_H5–Br6_Å": 1.81, "bonded": "Si to 1 Si; Br to 1 Si"}, "after": {"eV_against_the_top_on_the_structures_mesh": -1.05, "parting_Si1–H5_Å": 4.12, "forming_H5–Br6_Å": 1.45, "bonded": "Si to 1 Si"}}, "at_the_top": {"bonds_to_the_slab_Å": {"Si1–Si(s)": [2.62], "Br6–Si(s)": [2.71]}, "own_bonds_Å": {"Si1–H2": 1.49, "Si1–H3": 1.49, "Si1–H4": 1.49, "Si1–H5": 1.74, "H5–Br6": 1.81}, "bader_charge_e": -0.25, "bader_charges_e": {"Si1": 2.24, "H2": -0.62, "H3": -0.63, "H4": -0.62, "H5": -0.27, "Br6": -0.35}, "work_function_eV": {"the_layer_alone": 5.46, "with_it": 5.13}, "wavenumbers_cm-1": "558i 66 74 93 110 178 209 224 389 475 667 820 881 917 1212 2162 2188 2203", "to_the_nearest_spectators_Å": ["H3–Br(l) 2.60", "Br6–Br(l) 3.20", "Br6–Br(l) 3.55"], "structure_Å": "Si1 0.00 0.00 2.46; H2 -0.34 -1.34 3.01; H3 1.46 0.12 2.21; H4 -0.45 1.12 3.33; H5 -1.49 0.09 1.57; Br6 -3.23 0.15 2.07; Si(s) -0.49 0.17 -0.11; Si(s) -2.93 0.90 -0.51; Br(l) 3.78 -0.31 1.13; Br(l) -6.11 1.17 1.13; Br(l) -3.63 3.68 2.17"}}, "notes_on_the_results": {"doubts": ["SiH4*, with the layer, moves an atom of the slab by about 0.91 Å, so it doesn't simply lie on the face as that was cut.", "Br*, with the layer, moves an atom of the slab by about 1.49 Å, so it doesn't simply lie on the face as that was cut.", "HBr*, with the layer, moves an atom of the slab by about 0.9 Å, so it doesn't simply lie on the face as that was cut.", "SiH3*, with the layer, moves an atom of the slab by about 1.1 Å, so it doesn't simply lie on the face as that was cut.", "The top, with the layer, moves an atom of the slab by about 1.04 Å, so it doesn't simply lie on the face as that was cut."]}, "run_times": ["a search for a fragment's layers with the learned potential PET-MAD (102 atoms): 2,178 s on 16 vCPUs (AMD EPYC).", "anneals by molecular dynamics, and relaxations with a learned potential, and not DFT (92 atoms): 84 s on one shared H100.", "relaxations with a learned potential, and not DFT (92 atoms): 2 s on one shared H100.", "rev-vdW-DF2 relaxation of a slab in our DFT code, 5 runs (92 atoms): 58 to 167 s each on 16 vCPUs (AMD EPYC, Intel Xeon).", "rev-vdW-DF2 single point on a slab in our DFT code, with a search for lower electronic states, 4 runs (92 to 98 atoms): 41 to 263 s each on 16 vCPUs (AMD EPYC, Intel Xeon).", "a search for a fragment's poses with the learned potential PET-MAD (89 atoms): 135 s on 16 vCPUs (AMD EPYC).", "a search for a step's saddles with the learned potential PET-MAD, 2 runs (90 to 98 atoms): 3,002 to 4,621 s each on 16 vCPUs (AMD EPYC, Intel Xeon).", "a search for a fragment's poses among spectators with the learned potential PET-MAD (97 atoms): 722 s on 16 vCPUs (Intel Xeon).", "rev-vdW-DF2 search for a saddle and its ends in our DFT code, with the learned potential PET-MAD choosing the steps (98 atoms): 1,789 s on 16 vCPUs (Intel Xeon).", "r²SCAN+rVV10 single point on a slab in our DFT code, with a search for lower electronic states, 2 runs (92 to 98 atoms): 133 to 405 s each on 16 vCPUs (AMD EPYC, Intel Xeon).", "optB88-vdW single point on a slab in our DFT code, with a search for lower electronic states, 2 runs (92 to 98 atoms): 49 to 50 s each on 16 vCPUs (AMD EPYC).", "RPBE single point on a slab in our DFT code, with a search for lower electronic states, 2 runs (92 to 98 atoms): 42 to 52 s each on 16 vCPUs (AMD EPYC, Intel Xeon).", "rev-vdW-DF2 force constants of an adsorbate by finite differences in our DFT code (98 atoms): 641 s on 16 vCPUs (Intel Xeon)."]}